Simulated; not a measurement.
{"formula": "BeZnGe2As4", "space_group": "I-4", "property": "point defect", "of": {"defect": "Ge vacancy", "site": ["Ge", "2b", 0, 0, 0.5]}, "method": {"name": "HSE06 supercell at one k-point, with the atoms held where r²SCAN left them after a search in PBEsol, and corrected for its size", "program": "VASP 6.6.1, with our DFT code for the band gap and the permittivities, and pydefect 0.10.1 for the correction"}, "notes": ["At a charge of −2 or above, the vacancy's holes can bond the anions around it in many ways. So further starting structures brought those anions together, or moved one towards the empty site. The most promising new structures, if any, were also relaxed in r²SCAN, and count where it finds them clearly lower. A still lower one isn't ruled out."], "caution": "Some of these results are doubtful; see the notes after them.", "values": {"host_band_gap_eV": 1.3, "further_charges_may_be_stable": true}, "structure": {"cell": {"a": 5.53, "c": 11.049}, "sites": [["Be", "2a", 0, 0, 0], ["Zn", "2c", 0, 0.5, 0.25], ["Ge", "2b", 0, 0, 0.5], ["Ge", "2d", 0, 0.5, 0.75], ["As", "8g", 0.2363, 0.2369, 0.12]], "relaxed_in": "r²SCAN", "starting_structure": "a calculated one from the Open Quantum Materials Database"}, "ground_state": {"method": "r²SCAN", "program": "our DFT code", "energy_above_hull_meV_per_atom": 9, "magnetic_order": "none"}, "notes_on_the_results": {"notes": ["Charges from +2 to −4 were calculated, in a supercell of 48 atoms whose images lie 10.3 Å apart. There, at one mean-value k-point, away from Γ, VASP relaxed 35 defect structures with PBEsol, and then, with r²SCAN, the best at each charge that the defect held. A relaxation stops, often at its first step in the second functional, once it is predicted to gain under 4 meV more in the first or 8 meV in the second, and that gain is counted. One that runs out of steps may have up to 50 meV left. The size correction (after Kumagai and Oba) uses a static permittivity of 13.4 to 13.7 by axis. Of two sites it is on the one that is lowest at a charge of −4, by 0.20 eV in PBEsol. Its other charges were started only there, and on another site its levels may differ.", "VASP then ran HSE06 on seven of the defect's structures and on the perfect cell, with the atoms held. Those are the states that were stable in r²SCAN or might become so, and the hybrid hasn't tested any other charge. The valence-band top is the perfect cell's highest level, moved by r²SCAN's step from its k-point to the true top, and the gap of 1.3 eV is HSE06's by our DFT code.", "A carrier is widely spread in the hybrid. In so small a cell its exchange with itself and the size correction then make its level too deep, so that isn't settled.", "A charge of +1 isn't counted, since its last carriers are probably the band's own, which only so small a cell holds near the defect.", "As the Fermi level rises through the gap, the defect's charge seems to go from +1 to 0. (+1/0) isn't settled, and came out 0.05 eV above the valence-band top and 1.25 eV below the conduction-band bottom. No negative state was found to be stable in the gap (though −3 misses by only 0.01 eV).", "Counting from the valence-band top, the study from r²SCAN's energies, in the same gap, has (0/−3) at 1.14 eV.", "At a charge of 0, one As atom nearby moves 2.3 Å, into the empty site, and then has 3 As at 2.49 Å. At a charge of +1, with one unpaired electron and 35% of the atoms' spin on one Ge, one As atom nearby moves 2.3 Å, into the empty site, and then has 3 As at 2.47 to 2.51 Å.", "At a charge of +1 a carrier has a wide orbital, which in so small a cell gains up to 0.13 eV too much by exchange with itself, so it may be bound that much less.", "At a charge of 0 and +1 it has in effect become As on Ge's site beside a vacancy of As. No barrier to that change was calculated, so a plain vacancy may persist, with other levels. Only the nearest neighbours are listed, so longer bonds may be left out.", "The closed shell at a charge of −4 didn't come out stable, but may be, since in r²SCAN the size correction and the valence-band top's move to HSE06's come to over two thirds of its level's height.", "The study in r²SCAN has these doubts, which the hybrid hasn't tested. With the Fermi level at the conduction-band bottom, Be on Ge's site and a distant vacancy of Be together cost 2.2 eV less, so there this vacancy may turn into such a pair.", "The remaining notes are on the crystal's structure and ground state.", "At its size, the gap in r²SCAN is typically 20 to 40% too narrow, by our tests, and can be under half the real one."], "on_the_method": {"known_error": "This sort of defect wasn't checked systematically, but donors' levels deeper than 0.1 eV were 0.3 eV from measured ones on average, and anion vacancies' 0.5 eV."}}, "run_times": {"this_property": ["Our DFT code, r²SCAN single point (8 atoms, 4×4×4 k-mesh): 8 s on 4 vCPUs (AMD EPYC).", "Our DFT code, HSE06 single point with band energies (8 atoms, 5×5×5 k-mesh, bands at 3 k-points): 98 s on 16 vCPUs (AMD EPYC).", "Our DFT code, r²SCAN single point with band energies (8 atoms, 128 k-points, bands at 4 k-points): 11 s on 4 vCPUs (AMD EPYC).", "Our DFT code, r²SCAN DFPT Γ-point phonons, permittivity and Born charges with their ground state (8 atoms, 128 k-points, 432-point k-mesh for the density and further k-points of its own for the field's response): 2.1 min on 16 vCPUs (AMD EPYC).", "pydefect, finite-size charge corrections, 40 runs: 2 to 4 s each on 4 vCPUs, summing to 1.8 min.", "Its runs, timed or not, include those on the perfect crystal, and the semilocal search for the defect's structures."]}}